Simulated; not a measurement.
{"material": "amorphous SiO₂/largely crystalline HfO₂ with an oxide layer of 50% Ce and 50% Gd, at 10.9×10¹⁴ cations/cm²", "family": "thinner and thicker dipole layers between amorphous silica and largely crystalline hafnia", "design": {"dopant": "Ce", "codopant": "Gd", "share": 50, "cations": 12}, "added_cations_1e14_per_cm2": {"Ce": 5.44, "Gd": 5.44}, "method": "Learned potentials made this structure. NEP89 quenched the two films, and PET-MAD relaxed them, and then, with every mass set to 25 u, melted the middle of the stack at 5000 K, held it at 3200 K for 4.5 ps, cooled it to 1400 K in 9 ps and then to 100 K, and relaxed it. r²SCAN in VASP at 420 eV (PAW, Γ point, dipole correction) then relaxed it for up to 12 steps, towards 0.12 eV/Å. Atoms tagged 0 stayed where the potentials put them, and those tagged 2 moved as one body. A threshold shift is the vacuum step of a blank, which is the same stack with a layer of HfO₂, less this stack's. The learned potential is poor for open 4f shells, so it melted Y in place of Gd, and only the DFT relaxation tells the two apart. There Gd is trivalent, with its 4f electrons held in the core, so their levels are left out of the gap. Our DFT code has no PAW file of Eu, Gd or Yb with 4f in the core, so VASP calculated these cells. The undoped ones are our DFT code's. The blank's layer has as many cations as this one. What HSE06 adds to the blank is taken from a blank with eight. No cell was tested for whether bonds still join the silica to the hafnia.", "check_against_measurements": "At this dose the method failed its check. With La, Al and Y, mean shifts from the blank were 0.37 V off, where predicting no shift gives 0.29, though the three came out in the measured order. From the stack with no layer, which wasn't the check's zero, they were 0.20 V off. The measured values were interpolated or scaled from other doses, and the other elements and quantities are unchecked at this one. No measured shift was compared for Ce. Measured with Gd alone, in other stacks: about −0.35 V from a cap of unknown dose, though +0.11 V without the gate's silicon overlayer (Caraveo-Frescas et al., Applied Physics Letters, 2012).", "limits": "There is no silicon channel, gate metal or fixed charge, and the layer was put at the interface by hand. The potentials have no explicit long-range electrostatics. PET-MAD's energies favour large dipoles more than r²SCAN's do, so it probably exaggerates differences between layers. The slab's free faces can set its gap. The melt's height is fixed by an assumed volume for each oxide, which the added thickness mostly repeats.", "note": "This is one small glass. Its step scatters from glass to glass by 0.6 to 1.2 V, depending on the layer, so only the mean of many is a prediction. A state's shares are of its weight inside VASP's PAW spheres, and another division would give other shares.", "zero_of_the_shifts": "The blank only adds HfO₂ to HfO₂, which should shift nothing, yet its vacuum step lies 0.41 ± 0.05 V from that of the stack with no layer, for an unknown cause. So the zero of these shifts is unsure by about that much, and those from the blank were mostly more negative than the measured ones.", "threshold_shift_of_all_cells_V": {"mean": -0.702, "standard_error": 0.07, "cells": 125, "mean_from_the_stack_with_no_layer": -0.285}, "r2SCAN": {"vacuum_step_hafnia_less_silica_eV": -0.286, "slab_gap_eV": 1.262, "highest_filled_state_shares": {"O": 0.95, "Si": 0.0, "Hf": 0.05, "Gd": 0.0, "Ce": 0.0}, "lowest_empty_state_shares": {"O": 0.02, "Si": 0.0, "Hf": 0.0, "Gd": 0.0, "Ce": 0.98}, "threshold_shift_V": -1.183, "largest_force_left_eV_per_angstrom": 0.322, "dopants": {"Ce": {"effective_coordination_number": 5.73, "oxygen_bond_angstrom": 2.279, "share_of_its_oxygens_on_Si": 0.35, "share_of_its_oxygens_on_Hf": 0.52}, "Gd": {"effective_coordination_number": 5.67, "oxygen_bond_angstrom": 2.312, "share_of_its_oxygens_on_Si": 0.39, "share_of_its_oxygens_on_Hf": 0.48}}, "Si_O_Si_bridges": 40, "oxygens_on_one_Si": 16, "O_O_bonds": 0}, "structure_from_the_learned_potentials": {"cell_angstrom": [10.5, 10.5, 31.0], "elements": "O O Si O O O O O O O Si O O O Si Si O O Si Si O O Si Si O O Si O Si Si O Si Si Si Si Si O Si Si O Si O Si O O O O O Si O O O O O O Si O O O O O O O Si O O Si O O O O O O Hf Hf Hf O O O Hf O O O O O Hf O O O Hf Hf Hf O O O Hf O O O O O Hf O O O O O O O Hf O O O O Hf O Hf O O Hf Hf O O O Hf O O O O O Hf O Hf Hf Hf Hf O Hf O O O Hf O Hf O O O O Gd Ce O O O Gd O O Gd Gd O Gd O O O Ce O Ce Gd Ce O O Ce O O Ce O O O", "tags": "101000101101001011110110100000111000111111111010111100001000001000010111221122212111221111121222212112122121221211111212211122222221111211122221111111111111111111111111111111111", "positions_angstrom": [[8.386, 9.157, 9.993], [10.096, 2.97, 6.166], [2.916, 9.471, 10.348], [10.276, 7.886, 8.29], [8.275, 9.634, 7.646], [0.673, 5.413, 7.408], [7.771, 6.64, 10.502], [6.567, 9.819, 5.501], [1.116, 6.574, 9.96], [3.752, 0.379, 10.478], [7.968, 6.648, 6.515], [5.927, 4.21, 13.141], [10.433, 0.871, 7.711], [6.603, 4.826, 8.507], [5.392, 5.618, 12.418], [10.237, 1.318, 6.156], [2.897, 7.469, 14.465], [7.488, 9.31, 19.975], [7.797, 0.21, 10.377], [1.13, 7.33, 11.421], [8.426, 7.992, 5.66], [7.606, 10.251, 11.933], [4.909, 1.466, 10.012], [3.906, 7.888, 8.065], [8.686, 4.779, 13.176], [9.047, 0.356, 5.532], [1.273, 0.52, 8.542], [5.052, 3.951, 6.686], [8.095, 9.594, 6.033], [8.754, 8.41, 8.598], [7.73, 4.092, 10.647], [2.605, 6.056, 13.73], [6.056, 2.649, 12.645], [2.573, 0.771, 6.002], [4.541, 2.48, 7.137], [5.128, 10.182, 6.166], [2.353, 8.492, 11.534], [8.655, 3.781, 11.945], [9.541, 2.142, 16.862], [6.19, 6.909, 13.005], [6.935, 5.346, 10.034], [3.856, 5.675, 12.792], [9.798, 6.603, 16.67], [3.698, 4.063, 18.232], [10.305, 8.087, 11.993], [2.347, 10.496, 7.438], [7.724, 2.455, 12.45], [4.578, 6.407, 7.916], [10.036, 2.524, 9.751], [10.032, 3.25, 11.221], [5.5, 5.46, 10.818], [8.915, 1.305, 9.939], [7.896, 7.128, 8.084], [5.435, 1.147, 6.848], [3.135, 2.264, 6.34], [9.962, 4.317, 7.129], [7.183, 3.953, 21.707], [4.354, 2.448, 8.743], [2.32, 7.533, 7.827], [6.473, 6.124, 6.158], [8.878, 5.3, 6.405], [1.109, 0.936, 5.321], [3.969, 8.535, 9.532], [0.96, 6.769, 8.302], [9.624, 3.639, 8.575], [4.681, 8.892, 7.052], [5.628, 5.337, 7.309], [1.058, 1.894, 9.49], [3.78, 10.468, 5.242], [9.581, 10.199, 14.309], [3.518, 2.297, 16.17], [1.49, 9.851, 9.634], [5.792, 5.679, 23.747], [7.047, 2.177, 25.328], [3.399, 7.376, 20.337], [6.098, 2.214, 21.634], [8.515, 5.681, 23.934], [5.793, 2.178, 23.746], [5.755, 0.428, 25.703], [4.876, 9.305, 17.938], [5.753, 7.434, 25.703], [1.932, 0.424, 21.897], [4.767, 2.189, 20.056], [10.13, 9.473, 19.987], [0.5, 3.93, 25.695], [9.631, 7.43, 24.221], [7.278, 5.709, 19.688], [6.311, 7.989, 17.159], [4.638, 7.473, 22.015], [2.818, 0.437, 15.814], [8.6, 0.419, 20.52], [7.049, 9.176, 25.328], [6.403, 3.829, 17.261], [3.267, 2.18, 23.943], [5.795, 9.174, 23.745], [9.63, 3.929, 24.22], [0.501, 0.429, 25.696], [7.179, 0.422, 21.982], [8.517, 9.178, 23.934], [1.937, 3.899, 21.816], [5.846, 1.656, 13.88], [4.379, 7.432, 24.233], [0.58, 5.642, 16.97], [8.196, 7.428, 25.751], [2.942, 3.93, 25.755], [4.744, 5.634, 20.145], [5.754, 3.932, 25.703], [9.935, 3.832, 22.015], [8.194, 3.93, 25.747], [1.792, 9.178, 25.328], [1.934, 7.439, 21.816], [0.5, 7.429, 25.696], [2.208, 2.12, 20.009], [10.117, 1.812, 19.995], [6.132, 5.679, 21.6], [4.643, 3.886, 22.059], [0.795, 2.179, 21.635], [0.543, 5.674, 23.739], [4.208, 9.526, 16.015], [1.793, 5.677, 25.327], [7.048, 5.68, 25.328], [2.234, 9.24, 20.02], [4.666, 0.468, 22.096], [8.456, 5.778, 16.296], [9.63, 0.43, 24.222], [3.265, 9.182, 23.942], [2.941, 0.43, 25.758], [3.265, 5.681, 23.941], [0.54, 2.177, 23.741], [8.196, 0.428, 25.75], [4.381, 0.43, 24.234], [9.871, 0.408, 22.143], [0.826, 9.149, 21.657], [3.443, 0.472, 20.481], [6.134, 9.148, 21.627], [4.381, 3.932, 24.231], [4.798, 9.309, 20.078], [3.384, 3.947, 20.356], [9.95, 7.487, 22.038], [0.542, 9.175, 23.74], [8.513, 2.179, 23.934], [1.794, 2.179, 25.327], [2.939, 7.43, 25.756], [0.794, 5.656, 21.6], [7.076, 9.124, 14.762], [2.291, 4.848, 14.749], [3.515, 0.402, 18.281], [6.338, 0.664, 9.745], [7.424, 4.402, 15.179], [8.701, 3.881, 19.884], [9.999, 7.747, 15.523], [0.706, 2.132, 16.741], [8.633, 2.367, 15.516], [0.87, 8.802, 14.188], [4.027, 7.439, 18.34], [5.189, 2.412, 11.304], [8.741, 7.441, 20.12], [5.195, 7.818, 14.924], [10.03, 5.612, 20.053], [5.125, 2.162, 17.772], [9.194, 3.338, 17.885], [1.401, 6.299, 12.65], [5.536, 5.835, 15.721], [5.617, 5.733, 17.855], [2.123, 0.031, 14.118], [8.082, 9.183, 16.775], [8.103, 7.93, 12.108], [2.054, 4.061, 16.67], [9.279, 0.612, 17.503], [7.169, 7.404, 21.766], [0.902, 0.233, 18.488], [1.356, 9.845, 16.738], [6.335, 0.162, 17.512], [7.876, 0.631, 14.058], [7.426, 2.011, 19.995], [9.26, 7.62, 17.908], [2.249, 5.682, 20.084]]}, "structure_after_r2SCAN": {"cell_angstrom": [10.5, 10.5, 31.0], "elements": "O O Si O O O O O O O Si O O O Si Si O O Si Si O O Si Si O O Si O Si Si O Si Si Si Si Si O Si Si O Si O Si O O O O O Si O O O O O O Si O O O O O O O Si O O Si O O O O O O Hf Hf Hf O O O Hf O O O O O Hf O O O Hf Hf Hf O O O Hf O O O O O Hf O O O O O O O Hf O O O O Hf O Hf O O Hf Hf O O O Hf O O O O O Hf O Hf Hf Hf Hf O Hf O O O Hf O Hf O O O O Gd Ce O O O Gd O O Gd Gd O Gd O O O Ce O Ce Gd Ce O O Ce O O Ce O O O", "tags": "101000101101001011110110100000111000111111111010111100001000001000010111221122212111221111121222212112122121221211111212211122222221111211122221111111111111111111111111111111111", "positions_angstrom": [[8.379, 9.178, 9.977], [10.096, 2.97, 6.166], [2.925, 9.478, 10.351], [10.276, 7.886, 8.29], [8.275, 9.634, 7.646], [0.673, 5.413, 7.408], [7.784, 6.643, 10.504], [6.567, 9.819, 5.501], [1.116, 6.563, 9.946], [3.767, 0.382, 10.465], [7.968, 6.648, 6.515], [5.906, 4.246, 13.062], [10.433, 0.871, 7.711], [6.603, 4.826, 8.507], [5.332, 5.604, 12.292], [10.237, 1.318, 6.156], [2.918, 7.416, 14.386], [7.748, 9.377, 19.654], [7.808, 0.229, 10.318], [1.116, 7.344, 11.384], [8.426, 7.992, 5.66], [7.645, 10.358, 11.893], [4.923, 1.461, 9.996], [3.906, 7.888, 8.065], [8.757, 4.918, 13.049], [9.047, 0.356, 5.532], [1.273, 0.52, 8.542], [5.052, 3.951, 6.686], [8.095, 9.594, 6.033], [8.754, 8.41, 8.598], [7.746, 4.083, 10.604], [2.585, 6.023, 13.628], [6.076, 2.684, 12.634], [2.573, 0.771, 6.002], [4.541, 2.48, 7.137], [5.128, 10.182, 6.166], [2.365, 8.485, 11.532], [8.693, 3.835, 11.892], [9.787, 2.087, 16.624], [6.123, 6.905, 12.834], [6.957, 5.358, 10.014], [3.788, 5.67, 12.617], [9.973, 6.595, 16.428], [3.961, 4.1, 17.963], [10.32, 8.159, 11.916], [2.347, 10.496, 7.438], [7.761, 2.554, 12.512], [4.578, 6.407, 7.916], [10.056, 2.529, 9.738], [10.062, 3.254, 11.208], [5.48, 5.42, 10.708], [8.931, 1.321, 9.902], [7.896, 7.128, 8.084], [5.435, 1.147, 6.848], [3.135, 2.264, 6.34], [9.962, 4.317, 7.129], [7.455, 3.996, 21.378], [4.354, 2.448, 8.743], [2.32, 7.533, 7.827], [6.473, 6.124, 6.158], [8.878, 5.3, 6.405], [1.109, 0.936, 5.321], [3.973, 8.54, 9.529], [0.96, 6.769, 8.302], [9.624, 3.639, 8.575], [4.681, 8.892, 7.052], [5.628, 5.337, 7.309], [1.077, 1.902, 9.472], [3.78, 10.468, 5.242], [9.618, 10.231, 14.487], [3.661, 2.36, 15.952], [1.496, 9.856, 9.64], [6.105, 5.719, 23.409], [7.36, 2.217, 24.99], [3.668, 7.412, 20.026], [6.397, 2.25, 21.319], [8.828, 5.721, 23.596], [6.106, 2.218, 23.408], [6.068, 0.468, 25.365], [5.134, 9.34, 17.63], [6.066, 7.474, 25.365], [2.217, 0.466, 21.545], [5.044, 2.211, 19.754], [10.412, 9.507, 19.682], [0.813, 3.97, 25.357], [9.944, 7.469, 23.883], [7.535, 5.765, 19.398], [6.537, 7.985, 16.885], [4.917, 7.535, 21.678], [2.995, 0.5, 15.548], [8.88, 0.462, 20.204], [7.362, 9.216, 24.99], [6.702, 3.85, 17.121], [3.58, 2.22, 23.604], [6.108, 9.214, 23.407], [9.942, 3.969, 23.882], [0.814, 0.469, 25.358], [7.475, 0.471, 21.658], [8.83, 9.218, 23.596], [2.225, 3.938, 21.503], [5.881, 1.722, 13.903], [4.692, 7.472, 23.895], [0.792, 5.708, 16.718], [8.509, 7.468, 25.413], [3.254, 3.97, 25.417], [5.004, 5.687, 19.855], [6.066, 3.972, 25.365], [10.226, 3.849, 21.675], [8.507, 3.969, 25.409], [2.105, 9.218, 24.99], [2.223, 7.476, 21.479], [0.812, 7.469, 25.358], [2.496, 2.173, 19.685], [10.421, 1.816, 19.681], [6.415, 5.73, 21.3], [4.938, 3.922, 21.736], [1.085, 2.218, 21.316], [0.856, 5.713, 23.401], [4.393, 9.597, 15.734], [2.106, 5.717, 24.989], [7.361, 5.719, 24.99], [2.504, 9.279, 19.705], [4.963, 0.497, 21.764], [8.606, 5.771, 16.187], [9.943, 0.47, 23.884], [3.578, 9.222, 23.604], [3.254, 0.47, 25.42], [3.578, 5.721, 23.603], [0.853, 2.217, 23.402], [8.509, 0.468, 25.412], [4.694, 0.47, 23.896], [10.166, 0.44, 21.811], [1.117, 9.184, 21.355], [3.728, 0.517, 20.172], [6.409, 9.211, 21.305], [4.694, 3.972, 23.893], [5.071, 9.373, 19.74], [3.67, 3.978, 20.079], [10.258, 7.529, 21.726], [0.855, 9.215, 23.402], [8.826, 2.218, 23.596], [2.107, 2.219, 24.989], [3.252, 7.47, 25.418], [1.089, 5.695, 21.279], [7.233, 8.978, 14.38], [2.343, 4.762, 14.591], [3.75, 0.412, 17.974], [6.342, 0.659, 9.688], [7.571, 4.391, 15.009], [8.97, 3.92, 19.583], [10.054, 7.691, 15.213], [0.952, 1.99, 16.408], [8.796, 2.329, 15.34], [1.014, 8.898, 14.04], [4.263, 7.501, 18.025], [5.243, 2.378, 11.296], [9.013, 7.484, 19.843], [5.258, 7.763, 14.75], [10.313, 5.636, 19.75], [5.366, 2.192, 17.473], [9.628, 3.368, 17.591], [1.34, 6.308, 12.614], [5.696, 5.762, 15.526], [5.896, 5.78, 17.659], [2.314, 0.135, 13.842], [8.344, 9.135, 16.448], [8.092, 7.967, 12.181], [2.194, 4.019, 16.543], [9.497, 0.6, 17.347], [7.43, 7.465, 21.469], [1.139, 0.17, 18.223], [1.566, 9.792, 16.395], [6.612, 0.151, 17.05], [7.881, 0.642, 14.0], [7.71, 2.041, 19.678], [9.547, 7.694, 17.624], [2.533, 5.709, 19.77]]}, "run_times": ["melt and quench of 2 cells with the learned potential PET-MAD, 64 runs (177 atoms): 2,506 to 5,642 s each on 4 vCPUs (AMD EPYC, Intel Xeon).", "r²SCAN relaxation in VASP, 128 runs (177 atoms): 2,319 to 20,330 s each on 16 vCPUs (AMD EPYC, Intel Xeon).", "HSE06 single point in VASP, 4 runs (177 atoms): 1,984 to 5,320 s each on 16 vCPUs (AMD EPYC)."]}